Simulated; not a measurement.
{"formula": "Sc3Au4Zn2", "space_group": "Amm2", "property": "plasma frequency and Fermi velocity", "method": {"name": "r²SCAN", "program": "The DFT code and BoltzTraP2 26.3.1", "known_error": "In our tests on 28 metals, its plasma frequencies missed the measured ones by 13% in the median and were mostly too high, most of all in the magnets Fe and FeSn, at 1.7 and 2.6 times the measured."}, "notes": ["BoltzTraP2 interpolated the bands from 552 irreducible k-points. The sums over the Fermi surface are at 300 K, without spin–orbit coupling. The plasma frequency is Drude's, unscreened. All electrons are taken to have one mean free path λ, which isn't calculated. Correlations that make electrons heavier are left out."], "values": {"plasma_frequency_eV": 3.4, "rms_fermi_velocity_1e5_m_per_s": 3.41, "resistivity_times_mean_free_path_1e-16_ohm_m2": 16.6, "lowest_plasma_frequency_eV": 2.67, "highest_plasma_frequency_eV": 4.1, "resistivity_times_mean_free_path_along_best_axis_1e-16_ohm_m2": 10.6, "resistivity_times_mean_free_path_along_worst_axis_1e-16_ohm_m2": 28.4}, "structure": {"cell": {"a": 3.441, "b": 12.7, "c": 7.566}, "sites": [["Sc", "2a", 0, 0, 0], ["Sc", "4d", 0, 0.1853, 0.3848], ["Au", "2a", 0, 0, 0.6151], ["Au", "2b", 0.5, 0, 0.3071], ["Au", "4e", 0.5, 0.1764, 0.0756], ["Zn", "4e", 0.5, 0.1379, 0.7325]], "relaxed_in": "r²SCAN", "starting_structure": "a calculated one, made by putting other elements into a structure from the Materials Project or the Crystallography Open Database and relaxing it with the learned potential PET-OMat"}, "ground_state": {"method": "r²SCAN", "program": "dft", "energy_above_hull_meV_per_atom": 30, "magnetic_order": "none"}, "notes_on_the_results": {"notes": ["The plasma frequency is 4.10 eV along a, 3.27 along b and 2.67 along c, with a root mean square of 3.40. On their own k-mesh, these sums have 0.70 states per eV and atom at the Fermi level.", "The resistivity times λ is 10.6 × 10⁻¹⁶ Ω m² along a, 19.3 along b and 28.4 along c, with a harmonic mean of 16.6."]}, "run_times": {"this_property": ["r²SCAN single point with band energies (9 atoms, 252 k-points, bands at 90 k-points): 31 s on 4 vCPUs (AMD EPYC).", "r²SCAN single point with band energies, 4 runs (9 atoms, 252 k-points): from 17 s (bands at 216 k-points) to 33 s (bands at 552 k-points) on 16 vCPUs (AMD EPYC), summing to 99 s.", "BoltzTraP2, band interpolation and Boltzmann transport, 3 runs (9 atoms, 6 bands): from 6 s (90 irreducible k-points) to 6 s (552 irreducible k-points) on 4 vCPUs (AMD EPYC), summing to 18 s.", "Together these used 30 vCPU-minutes."]}}